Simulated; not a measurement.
{"formula": "GaS2", "space_group": "P-1", "property": "orbital make-up of the electronic states", "method": {"name": "r²SCAN+rVV10, with Löwdin's projections of the states", "program": "our DFT code", "known_error": "In our tests on 61 crystals, our DFT code and VASP agreed within 0.05 eV on a centre and 1 point on a share nine times in ten, but another choice of orbitals often changes a share by 10 to 60% of itself, and typically moves a centre by 0.1 eV, or by 0.3 for an early metal's d and 0.7 for a metal's p."}, "notes": ["Our DFT code projects the states on free atoms' orbitals, made orthogonal by Löwdin's method, and our own script averages over energy, so counts and shares are approximate.", "A shell's centre is the mean energy of the middle 80% of its filled states, over all its element's atoms, and its marks are the means around their 10% and 90% points. Its count includes its share of the bonds, so a formally empty shell has one too.", "Energies are from the valence-band top, and states are counted down to −17 eV. A shell may have gaps between its marks, so its centre is a mean and needn't be a level. Weight in a distant band can pull a mark far out, and the centre too.", "The shares of the highest filled and the lowest empty state are means over any states that are degenerate with them. Those within 0.3 eV can differ, since a flatter band nearby can outweigh that state.", "The rest of the states lies in shells that aren't named, such as most elements' outer s, or in no orbital, as between the atoms.", "The remaining notes are on the crystal's structure and ground state.", "The gap in r²SCAN+rVV10 is typically 20 to 30% too narrow, by our tests."], "structure": {"cell": {"a": 3.68, "b": 5.008, "c": 7.489, "alpha": 101.25, "beta": 96.86, "gamma": 96.01}, "sites": [["Ga", "2i", 0.21, 0.4938, 0.3301], ["S", "2i", 0.1502, 0.6793, 0.0863], ["S", "2i", 0.3166, 0.775, 0.6267]], "relaxed_in": "r²SCAN+rVV10", "starting_structure": "a calculated one from the Alexandria database"}, "values": {"filled_shells": {"Ga 4s": {"electrons_per_atom": 1.0, "centre_eV": -8.24, "lower_mark_eV": -15.0, "upper_mark_eV": -4.8}, "Ga 4p": {"electrons_per_atom": 1.6, "centre_eV": null, "lower_mark_eV": null, "upper_mark_eV": -2.7}, "S 3p": {"electrons_per_atom": 4.4, "centre_eV": -3.6, "lower_mark_eV": -6.9, "upper_mark_eV": -1.1}}, "shares_within_0.3_eV_of_the_valence_band_top_percent": {"S 3p": 94, "Ga 4p": 3, "the rest": 2}, "shares_within_0.3_eV_of_the_conduction_band_bottom_percent": {"Ga 4s": 41, "S 3p": 26, "Ga 4p": 18, "the rest": 16}, "shares_of_the_highest_filled_state_percent": {"S 3p": 97, "Ga 4p": 2, "the rest": 1}, "shares_of_the_lowest_empty_state_percent": {"Ga 4s": 50, "S 3p": 27, "Ga 4p": 12, "the rest": 12}}, "ground_state": {"method": "r²SCAN+rVV10", "program": "our DFT code", "energy_above_hull_meV_per_atom": 118, "magnetic_order": "none"}, "notes_on_the_results": {"notes": ["Part of Ga 4p lies far down, among the s bands, which pull its lower mark down to −14.9 eV, and can pull its centre too, which comes out at −7.31 eV, so neither is given as a value."]}, "run_times": {"this_property": ["Our DFT code, r²SCAN+rVV10 single point with density of states (6 atoms, 140 k-points, 1,440-point k-mesh for the density of states): 17 s on 16 vCPUs (AMD EPYC)."]}}